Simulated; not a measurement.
{"formula": "HgBi2", "space_group": "C2/c", "property": "relaxed structure and formation energy", "method": {"name": "r²SCAN+rVV10", "program": "dft", "known_error": "On compounds with a large volume per atom in our tests, it missed measured formation enthalpies by 0.06 eV per atom and volumes by 1.7% on average. Its competing phases and elements may have used one too. Put on one zero, their energies agreed within 0.13 meV per atom in nine of ten, but about one magnetic run in fifty ended in another state."}, "notes": ["The hull is built from a list of measured and predicted phases of these elements, in the same method. Most of those were relaxed by a learned potential and then loosely by DFT, which in a few left the potential's cell as it was.", "Without spin–orbit coupling, which lowers free atoms of Tl, Pb, Bi and Po, the cohesive energy is too high.", "The states at the Fermi level are averaged over about 0.1 eV."], "structure": {"cell": {"a": 18.816, "b": 3.27, "c": 6.267, "beta": 103.73}, "sites": [["Hg", "4c", 0.25, 0.25, 0], ["Bi", "8f", 0.0894, 0.1077, 0.7986]], "relaxed_in": "r²SCAN+rVV10", "before_relaxation": {"source": "a calculated one from the Alexandria database", "space_group": "P-1", "cell": {"a": 3.291, "b": 6.526, "c": 9.232, "alpha": 86.34, "beta": 80.56, "gamma": 89.93}, "sites": [["Hg", "1a", 0, 0, 0], ["Hg", "1e", 0.5, 0.5, 0], ["Bi", "2i", 0.0239, 0.2394, 0.6701], ["Bi", "2i", 0.1709, 0.262, 0.3282]]}}, "values": {"formation_energy_eV_per_atom": 0.063, "energy_above_hull_meV_per_atom": 63, "cohesive_energy_eV_per_atom": 1.88, "band_gap_eV": 0.0, "states_at_fermi_level_per_eV_per_atom": 0.38, "unenhanced_sommerfeld_coefficient_mJ_per_K2_per_mol_of_atoms": 0.9, "density_g_per_cm3": 10.97, "volume_Å3_per_atom": 31.22, "magnetic_order": "none", "formation_energy_with_spin_orbit_eV_per_atom": 0.065, "band_gap_with_spin_orbit_eV": 0.0, "states_at_fermi_level_with_spin_orbit_per_eV_per_atom": 0.41, "dimensions_of_bonding": 3, "is_polar": false, "nearest_neighbours_Å": {"Hg–Bi": 3.02}, "neighbours": {"Hg": "2 Bi at 3.02 Å and 6 Hg (2 at 3.27 and 4 at 3.53 Å)", "Bi": "1 Hg at 3.02 Å and 5 Bi (2 at 3.21 and 3 at 3.27 Å)"}, "lowest_mixture_of_other_formulas": [{"formula": "Bi", "share_of_atoms": 0.667}, {"formula": "Hg", "share_of_atoms": 0.333}], "energy_above_that_mixture_meV_per_atom": 63}, "notes_on_the_results": {"notes": ["DFT reaches this structure both by itself and after a learned potential has taken the relaxation's first steps. No distortion of lower symmetry was looked for, except any that an order of spins or orbitals brings, so the crystal may be unstable against one.", "The values with spin–orbit coupling rest on a further run, with no atom moved. All the others leave it out. The coupling's change in the states at the Fermi level is only rough, above all near a band's edge, since its tetrahedra aren't corrected for the bands' curvature.", "The crystal's relaxation began in space group P-1 with 6 atoms in the primitive cell, and ended within 0.03 Å of the higher symmetry of space group C2/c.", "The formation energy is relative to solid Hg and rhombohedral Bi.", "No other structure of this formula was found to lie lower.", "No lower state came from starting with parallel spins."]}, "run_times": {"relaxation_and_ground_state": ["The learned potential PET-MAD, first guess at the structure, which DFT may not use (6 atoms): 13 s on 4 vCPUs (AMD EPYC).", "r²SCAN+rVV10 single point, 2 runs (6 atoms, spin-polarised): 15 s (56 k-points) and 20 s (48 k-points) on 4 vCPUs (AMD EPYC).", "r²SCAN+rVV10 single point, 7 runs (6 atoms): from 7 s (210 k-points, light settings) to 14 s (520 k-points) on 16 vCPUs (AMD EPYC), summing to 75 s.", "r²SCAN+rVV10 relaxation, 7 runs (6 atoms): from 11 s (84 k-points, 7 steps) to 49 s (520 k-points, 10 steps) on 16 vCPUs (AMD EPYC), summing to 3.6 min.", "r²SCAN+rVV10 single point with band energies (6 atoms, 280 k-points, bands at 574 k-points): 18 s on 16 vCPUs (AMD EPYC).", "r²SCAN+rVV10 single point with density of states (6 atoms, 108 k-points, 864-point k-mesh for the density of states): 7 s on 16 vCPUs (AMD EPYC).", "r²SCAN+rVV10+SOC single point with density of states (6 atoms, 108 k-points, 864-point k-mesh for the density of states): 38 s on 16 vCPUs (AMD EPYC).", "Together these used 97 vCPU-minutes."]}}